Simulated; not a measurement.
{"formula": "BaHgO2", "space_group": "R-3m", "property": "Bader charges", "method": {"name": "r²SCAN, with Bader's analysis of the density", "program": "our DFT code", "known_error": "In our tests on over 100 crystals, our DFT code's and VASP's mean charges of an element differed by 0.01 e in the median, and by about 0.3 e at most, in perchlorates, where our DFT code's match a calculation with all the electrons."}, "notes": ["A Bader charge is not an oxidation state: in a salt it's usually smaller, and in an alloy it also counts how the atoms share the space.", "Our own script averages the atoms' charges, and gives any maximum of the density on a bond between two like atoms of a non-metal or metalloid to those atoms.", "The values leave out spin–orbit coupling.", "The remaining notes are on the crystal's structure and ground state.", "The gap in r²SCAN is typically 20 to 30% too narrow, by our tests."], "caution": "The crystal's structure or ground state is in some doubt; see the notes after the results.", "structure": {"cell": {"a": 4.125, "c": 19.403}, "sites": [["Ba", "3a", 0, 0, 0], ["Hg", "3b", 0, 0, 0.5], ["O", "6c", 0, 0, 0.3988]], "relaxed_in": "r²SCAN", "starting_structure": "a calculated one from the Materials Project"}, "values": {"mean_charges_e": {"Ba": 1.6, "Hg": 0.75, "O": -1.18}, "mean_basin_volumes_Å3": {"Ba": 26.0, "Hg": 33.1, "O": 18.1}}, "ground_state": {"method": "r²SCAN", "program": "our DFT code", "energy_above_hull_meV_per_atom": 0, "magnetic_order": "none"}, "notes_on_the_results": {"notes": ["The remaining notes are on the crystal's structure and ground state.", "Only estimates put some other structures of this formula higher, so one may still be lower. They rest partly on a stored DFT result in our DFT code's r²SCAN+rVV10, shifted by a fit to the scale of our DFT code's r²SCAN, and partly on structures that a learned potential relaxed, and DFT didn't."]}, "run_times": {"this_property": ["Our DFT code, r²SCAN single point with Bader charges (4 atoms, 500 k-points): 6 s on 4 vCPUs (AMD EPYC)."]}}